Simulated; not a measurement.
{"material": "Mg₃La on ZnTe(001)", "family": "metallic compounds on III–V and II–VI semiconductors", "design": {"semiconductor": "ZnTe", "face": "(001)", "contact": "Mg3La"}, "name": "Mg₃La on ZnTe(001)", "semiconductor": "ZnTe", "semiconductor_face": "(001)", "contact": "Mg3La", "contact_structure": "relaxed from COD 1539226", "contact_space_group": "Fm-3m", "spin": "none, so any magnetic order is left out", "terminating_element": null, "segregated_element": null, "method": "Periodic cells of alternating semiconductor and contact, each with two interfaces and its own orientation of the contact, which takes the strain. The learned potential PET-MAD chose each cell's endings and arrangement. Our DFT code then relaxed all but the semiconductor's middle in r²SCAN (PAW, 480 eV). A barrier joins r²SCAN's Fermi level to the bulk's HSE06 band edges through the electrostatic potential in that middle, with spin–orbit coupling in the valence edge. It and the interface energy are means of the cell's two interfaces. The interface energy is against the bulk semiconductor and the strained contact, whose strain energy is the learned potential's, at the chemical potentials given, and against the pure element for any added atoms. A relaxation has settled once its forces are under 0.12 eV/Å and the next step promises under 0.03 eV, or once they are under 0.35 eV/Å and two steps have gained under 0.03 eV.", "check_against_measurements": {"summary": "This method failed its comparison with measurements on such contacts. Against 47 published barriers of cleanly laid contacts on III–V crystals, nearly all pure metals and two on an antimony-covered face, it was 0.30 eV off (root mean square), and 0.19 eV too low on average. The difference between two contacts on one crystal was 0.22 eV off, which is worse than the 0.17 eV of predicting none, though the difference between two semiconductors under one metal did beat that. These compounds, the ordered alloys and interface energies are unchecked. So these values are this method's, and aren't known to be a real contact's.", "properties": {}}, "notes": ["every interface is clean and at 0 K; the search lets the outer 3 to 4 Å of each crystal mix, which for a reactive metal can take up most or all of the contact, as that may be only 11 Å thick", "the search is short and can miss the lowest arrangement, and the barriers have no image lowering or band bending", "the k-mesh is shifted to leave out the zone's centre, so states at a band's very edge aren't sampled; a negative barrier means that the Fermi level lies in the band, and its size is rough", "VASP supplied the band edges' small steps from the k-mesh to the true extrema, and the spin–orbit shift", "the comparison with measurements above has no II–VI crystal; in a separate one, electron barriers on ZnS, ZnTe and CdTe were nearly 0.4 eV too low"], "caution": "Some of these results are doubtful; see the notes after them.", "electron_barrier_eV": 0.41, "hole_barrier_eV": 1.55, "hse06_band_gap_eV": 1.96, "interface_energy_J_per_m2": -1.07, "values_are": "means over the cells", "cells_without_a_result": 0, "barrier_standard_error_eV": 0.1, "barrier_standard_error_is": "from the 0.14 eV by which such a contact's cells usually scatter", "chemical_potentials_against_the_elements_eV": {"Zn": -0.57, "Te": -0.57, "Mg": -0.1, "La": -0.31}, "cells": [{"contact_face": "(111)", "contact_strains_percent": [-2.2, -5.9], "area_angstrom2": 112.2, "formula": "La21Mg46Te55Zn47", "electron_barrier_eV": 0.41, "hole_barrier_eV": 1.55, "interface_energy_J_per_m2": -1.12, "rough_electron_barriers_at_the_semiconductors_upper_and_lower_faces_from_the_field_in_its_middle_eV": [0.26, 0.55], "k_mesh": [4, 2, 1], "largest_force_eV_per_angstrom": 0.101, "relaxation_settled": true, "thickest_mixed_layer_angstrom": 4.6, "contact_atoms": 67, "contact_atoms_over_3.6_angstrom_from_the_semiconductors": 36, "structure_from_the_learned_potential": {"lattice_angstrom": [[-8.647, 0.0, 0.0], [-4.324, -12.971, 0.0], [0.372, -2.688, 42.352]], "species": ["Mg", "Mg", "Mg", "Mg", "Mg", "Mg", "Mg", "Mg", "Mg", "Mg", "Mg", "Mg", "Mg", "Mg", "Mg", "Zn", "Mg", "Zn", "Te", "Te", "Te", "Te", "Te", "Te", "La", "Zn", "La", "La", "La", "La", "Zn", "Zn", "Te", "Te", "Te", "Te", "Te", "Te", "Zn", "Zn", "Zn", "Zn", "Zn", "Zn", "Te", "Te", "Te", "Te", "Te", "Te", "Zn", "Zn", "Zn", "Zn", "Zn", "Zn", "Te", "Te", "Te", "Te", "Te", "Te", "Zn", "Zn", "Zn", "Zn", "Zn", "Zn", "Te", "Te", "Te", "Te", "Te", "Te", "Zn", "Zn", "Zn", "Zn", "Zn", "Zn", "Te", "Te", "Te", "Te", "Te", "Te", "Zn", "Zn", "Zn", "Zn", "Zn", "Zn", "Te", "Te", "Te", "Te", "Te", "Te", "Zn", "Zn", "Zn", "Zn", "Zn", "Zn", "Te", "Te", "Te", "Te", "Te", "Te", "Zn", "Zn", "Zn", "Zn", "Zn", "Zn", "La", "La", "La", "Te", "La", "Te", "Te", "Te", "Te", "Te", "La", "La", "Mg", "Te", "Mg", "Mg", "Mg", "Mg", "Mg", "Mg", "Mg", "Mg", "Mg", "Mg", "Mg", "Mg", "Mg", "Mg", "La", "La", "La", "La", "La", "Mg", "Mg", "Mg", "Mg", "Mg", "Mg", "Mg", "Mg", "Mg", "Mg", "Mg", "Mg", "Mg", "Mg", "Mg", "La", "La", "La", "La", "La"], "cartesian_positions_angstrom": [[-2.811, -4.507, -18.74], [-7.132, -1.895, -18.725], [-2.899, 0.637, -17.671], [-7.285, -7.108, -17.47], [-11.522, -9.759, -17.24], [-5.844, -9.722, -17.494], [-5.632, -4.424, -17.45], [-10.26, -7.024, -17.446], [-5.822, 0.509, -17.474], [-1.237, -2.001, -17.674], [-8.874, 0.709, -16.098], [-8.889, -4.599, -16.214], [-8.606, -9.903, -16.115], [-4.487, -7.237, -15.95], [-3.9, -1.977, -16.216], [-3.141, -4.878, -16.084], [-6.944, -2.094, -15.747], [-5.07, -3.907, -14.678], [-10.703, -9.824, -14.159], [-6.768, -10.969, -14.067], [-8.022, -0.417, -13.671], [-5.243, -7.618, -13.257], [-8.76, -5.267, -13.424], [-2.947, -2.246, -13.433], [-9.262, -12.772, -13.128], [-6.215, -4.84, -12.775], [-8.275, -8.382, -12.597], [-3.159, -5.376, -12.638], [-4.319, -10.541, -11.942], [-8.831, -2.438, -11.417], [-7.479, -10.95, -11.059], [-9.86, -10.674, -10.936], [-6.488, -4.322, -10.079], [-10.852, -8.363, -10.146], [-2.059, -0.115, -10.04], [-6.548, -0.052, -10.069], [-6.477, -8.702, -9.907], [-2.18, -4.318, -9.814], [-8.704, -8.683, -8.389], [-4.321, -0.048, -8.444], [-8.588, -4.449, -8.411], [-4.276, -8.56, -8.367], [-4.417, -4.24, -8.423], [-4.333, -12.938, -8.323], [-8.642, -6.544, -6.871], [-8.631, -2.198, -6.92], [-4.335, -6.416, -6.898], [-4.335, -2.138, -6.882], [-8.666, -10.856, -6.924], [-4.302, -10.754, -6.904], [-6.486, -10.809, -5.35], [-6.486, -6.486, -5.35], [-10.809, -10.809, -5.35], [-2.162, -6.486, -5.35], [-2.162, -2.162, -5.35], [-6.486, -2.162, -5.35], [-6.486, -8.647, -3.822], [-6.486, -4.324, -3.822], [-10.809, -8.647, -3.822], [-2.162, -4.324, -3.822], [-2.162, 0.0, -3.822], [-6.486, 0.0, -3.822], [-4.324, -12.971, -2.293], [-4.324, -8.647, -2.293], [-8.647, -12.971, -2.293], [-8.647, -8.647, -2.293], [-8.647, -4.324, -2.293], [-4.324, -4.324, -2.293], [-4.324, -10.809, -0.764], [-4.324, -6.486, -0.764], [-8.647, -10.809, -0.764], [-8.647, -6.486, -0.764], [-8.647, -2.162, -0.764], [-4.324, -2.162, -0.764], [-6.486, -2.162, 0.764], [-10.809, -10.809, 0.764], [-2.162, -2.162, 0.764], [-6.486, -10.809, 0.764], [-6.486, -6.486, 0.764], [-2.162, -6.486, 0.764], [-6.486, 0.0, 2.293], [-10.809, -8.647, 2.293], [-2.162, 0.0, 2.293], [-6.486, -8.647, 2.293], [-6.486, -4.324, 2.293], [-2.162, -4.324, 2.293], [-4.324, -4.324, 3.822], [-8.647, -12.971, 3.822], [-8.647, -4.324, 3.822], [-4.324, -12.971, 3.822], [-4.324, -8.647, 3.822], [-8.647, -8.647, 3.822], [-4.324, -2.162, 5.35], [-8.647, -10.809, 5.35], [-8.647, -2.162, 5.35], [-4.324, -10.809, 5.35], [-4.324, -6.486, 5.35], [-8.647, -6.486, 5.35], [-10.8, -6.632, 6.836], [-2.175, -2.091, 6.802], [-6.498, -6.611, 6.828], [-6.486, -2.117, 6.836], [-10.808, -10.729, 6.883], [-6.483, -10.817, 6.881], [-2.148, -4.347, 8.218], [-1.929, -0.02, 8.491], [-6.626, -4.35, 8.359], [-6.26, -8.615, 8.522], [-10.866, -8.685, 8.589], [-6.455, 0.005, 8.593], [-4.176, -1.399, 9.329], [-8.876, -2.9, 9.448], [-8.507, -9.392, 9.607], [-4.347, -3.844, 9.731], [-8.288, -11.791, 9.797], [-3.007, -5.825, 10.698], [-6.112, -6.466, 11.02], [-10.924, -10.743, 11.17], [-6.573, -2.23, 11.234], [-8.601, -4.711, 11.88], [-2.298, -2.385, 11.741], [-8.767, -8.555, 12.329], [-4.477, -12.95, 12.347], [-4.303, -8.612, 12.648], [-8.886, -13.009, 12.642], [-4.772, -4.322, 13.288], [-6.633, -10.701, 13.231], [-2.075, -6.35, 13.649], [-7.501, -4.679, 14.585], [-1.497, -3.308, 14.914], [-5.321, -7.281, 15.087], [-5.18, -1.914, 15.114], [-9.536, -9.707, 15.05], [-5.073, -12.871, 15.175], [-8.02, -12.354, 16.323], [-3.831, -9.858, 16.184], [-8.108, -7.17, 16.331], [-3.906, -4.614, 16.335], [-7.977, -2.1, 16.569], [-6.724, -9.762, 16.635], [-10.965, -12.388, 16.489], [-2.412, -7.318, 16.81], [-2.41, -1.864, 17.221], [-6.561, -4.638, 17.464], [-5.197, -7.363, 18.341], [-9.623, -4.69, 18.041], [-5.323, -1.822, 18.402], [-5.15, -12.229, 18.294], [-9.608, -9.839, 18.255], [-8.28, -2.095, 19.666], [-8.108, -12.324, 19.696], [-3.788, -9.773, 19.851], [-8.134, -7.176, 19.554], [-3.852, -4.548, 19.482], [-6.65, -4.661, 20.528], [-2.467, -2.024, 20.598], [-11.099, -12.408, 20.61], [-6.758, -9.752, 20.61], [-2.328, -7.11, 20.397], [-5.093, -7.186, 21.612], [-9.446, -4.648, 21.481], [-5.401, -2.033, 21.598], [-5.444, -12.382, 21.485], [-9.766, -9.74, 21.569], [-4.052, -10.005, 23.114], [-8.032, -7.381, 22.841], [-3.736, -4.438, 22.756], [-8.307, -1.813, 22.982], [-8.356, -12.37, 23.004]]}, "structure_relaxed_in_r2scan": {"lattice_angstrom": [[-8.647, 0.0, 0.0], [-4.324, -12.971, 0.0], [0.406, -2.634, 42.309]], "species": ["Mg", "Mg", "Mg", "Mg", "Mg", "Mg", "Mg", "Mg", "Mg", "Mg", "Mg", "Mg", "Mg", "Mg", "Mg", "Zn", "Mg", "Zn", "Te", "Te", "Te", "Te", "Te", "Te", "La", "Zn", "La", "La", "La", "La", "Zn", "Zn", "Te", "Te", "Te", "Te", "Te", "Te", "Zn", "Zn", "Zn", "Zn", "Zn", "Zn", "Te", "Te", "Te", "Te", "Te", "Te", "Zn", "Zn", "Zn", "Zn", "Zn", "Zn", "Te", "Te", "Te", "Te", "Te", "Te", "Zn", "Zn", "Zn", "Zn", "Zn", "Zn", "Te", "Te", "Te", "Te", "Te", "Te", "Zn", "Zn", "Zn", "Zn", "Zn", "Zn", "Te", "Te", "Te", "Te", "Te", "Te", "Zn", "Zn", "Zn", "Zn", "Zn", "Zn", "Te", "Te", "Te", "Te", "Te", "Te", "Zn", "Zn", "Zn", "Zn", "Zn", "Zn", "Te", "Te", "Te", "Te", "Te", "Te", "Zn", "Zn", "Zn", "Zn", "Zn", "Zn", "La", "La", "La", "Te", "La", "Te", "Te", "Te", "Te", "Te", "La", "La", "Mg", "Te", "Mg", "Mg", "Mg", "Mg", "Mg", "Mg", "Mg", "Mg", "Mg", "Mg", "Mg", "Mg", "Mg", "Mg", "La", "La", "La", "La", "La", "Mg", "Mg", "Mg", "Mg", "Mg", "Mg", "Mg", "Mg", "Mg", "Mg", "Mg", "Mg", "Mg", "Mg", "Mg", "La", "La", "La", "La", "La"], "cartesian_positions_angstrom": [[-2.826, -4.618, -18.678], [-7.154, -1.969, -18.582], [-2.933, 0.641, -17.832], [-7.235, -7.134, -17.55], [-11.55, -9.764, -17.567], [-5.853, -9.727, -17.563], [-5.673, -4.427, -17.406], [-10.212, -7.098, -17.501], [-5.846, 0.534, -17.442], [-1.325, -2.063, -17.546], [-8.9, 0.748, -16.147], [-8.867, -4.655, -16.134], [-8.725, -9.849, -16.129], [-4.387, -7.174, -16.08], [-4.11, -1.797, -16.244], [-3.181, -4.596, -16.07], [-7.098, -1.902, -15.641], [-5.157, -3.541, -14.493], [-10.855, -8.609, -14.507], [-6.996, -10.874, -14.003], [-8.064, -0.005, -13.564], [-5.516, -7.372, -13.421], [-8.626, -5.124, -13.334], [-2.735, -2.22, -13.606], [-9.234, -12.966, -13.051], [-6.109, -4.722, -12.608], [-8.43, -8.395, -12.498], [-3.06, -5.435, -12.974], [-4.151, -10.044, -12.259], [-8.82, -2.361, -11.472], [-7.574, -10.986, -10.931], [-10.039, -10.754, -11.243], [-6.542, -4.317, -9.975], [-10.826, -8.417, -10.028], [-2.105, -0.156, -9.962], [-6.465, -0.123, -9.988], [-6.439, -8.714, -9.915], [-2.221, -4.334, -9.953], [-8.667, -8.737, -8.413], [-4.322, -0.138, -8.426], [-8.699, -4.469, -8.443], [-4.278, -8.61, -8.357], [-4.38, -4.254, -8.466], [-4.301, -12.961, -8.377], [-8.651, -6.562, -6.868], [-8.642, -2.217, -6.894], [-4.331, -6.435, -6.887], [-4.325, -2.2, -6.826], [-8.655, -10.893, -6.904], [-4.305, -10.8, -6.877], [-6.486, -10.809, -5.35], [-6.486, -6.486, -5.35], [-10.809, -10.809, -5.35], [-2.162, -6.486, -5.35], [-2.162, -2.162, -5.35], [-6.486, -2.162, -5.35], [-6.486, -8.647, -3.822], [-6.486, -4.324, -3.822], [-10.809, -8.647, -3.822], [-2.162, -4.324, -3.822], [-2.162, 0.0, -3.822], [-6.486, 0.0, -3.822], [-4.324, -12.971, -2.293], [-4.324, -8.647, -2.293], [-8.647, -12.971, -2.293], [-8.647, -8.647, -2.293], [-8.647, -4.324, -2.293], [-4.324, -4.324, -2.293], [-4.324, -10.809, -0.764], [-4.324, -6.486, -0.764], [-8.647, -10.809, -0.764], [-8.647, -6.486, -0.764], [-8.647, -2.162, -0.764], [-4.324, -2.162, -0.764], [-6.486, -2.162, 0.764], [-10.809, -10.809, 0.764], [-2.162, -2.162, 0.764], [-6.486, -10.809, 0.764], [-6.486, -6.486, 0.764], [-2.162, -6.486, 0.764], [-6.486, 0.0, 2.293], [-10.809, -8.647, 2.293], [-2.162, 0.0, 2.293], [-6.486, -8.647, 2.293], [-6.486, -4.324, 2.293], [-2.162, -4.324, 2.293], [-4.324, -4.324, 3.822], [-8.647, -12.971, 3.822], [-8.647, -4.324, 3.822], [-4.324, -12.971, 3.822], [-4.324, -8.647, 3.822], [-8.647, -8.647, 3.822], [-4.324, -2.162, 5.35], [-8.647, -10.809, 5.35], [-8.647, -2.162, 5.35], [-4.324, -10.809, 5.35], [-4.324, -6.486, 5.35], [-8.647, -6.486, 5.35], [-10.799, -6.616, 6.854], [-2.174, -2.048, 6.826], [-6.502, -6.585, 6.883], [-6.481, -2.142, 6.844], [-10.813, -10.726, 6.914], [-6.481, -10.798, 6.904], [-2.156, -4.331, 8.191], [-1.956, 0.015, 8.51], [-6.582, -4.301, 8.38], [-6.336, -8.613, 8.54], [-10.966, -8.662, 8.571], [-6.5, -0.032, 8.562], [-4.154, -1.416, 9.372], [-8.897, -2.98, 9.497], [-8.61, -9.334, 9.585], [-4.288, -3.861, 9.809], [-8.414, -11.752, 9.65], [-2.786, -5.762, 10.731], [-5.807, -6.375, 11.056], [-10.966, -10.825, 11.205], [-6.568, -2.277, 11.296], [-8.511, -4.843, 11.854], [-2.273, -2.503, 11.942], [-8.789, -8.678, 12.322], [-4.492, -12.987, 12.356], [-4.273, -8.657, 12.778], [-8.805, -13.005, 12.39], [-4.736, -4.368, 13.44], [-6.608, -10.723, 13.418], [-2.018, -6.392, 13.712], [-7.455, -4.688, 14.644], [-1.403, -3.369, 14.979], [-5.323, -7.281, 15.154], [-5.159, -1.994, 15.164], [-9.558, -9.714, 15.04], [-5.131, -13.045, 15.164], [-8.025, -12.398, 16.33], [-3.833, -9.87, 16.224], [-8.104, -7.186, 16.351], [-3.878, -4.623, 16.391], [-7.995, -2.131, 16.608], [-6.689, -9.78, 16.807], [-10.98, -12.421, 16.45], [-2.399, -7.331, 16.92], [-2.446, -1.916, 17.23], [-6.579, -4.68, 17.485], [-5.191, -7.335, 18.427], [-9.626, -4.683, 18.171], [-5.322, -1.897, 18.414], [-5.148, -12.336, 18.279], [-9.59, -9.902, 18.235], [-8.27, -2.098, 19.692], [-8.087, -12.375, 19.621], [-3.784, -9.841, 19.663], [-8.149, -7.213, 19.538], [-3.861, -4.572, 19.54], [-6.686, -4.649, 20.572], [-2.451, -2.05, 20.635], [-11.07, -12.43, 20.6], [-6.74, -9.783, 20.543], [-2.355, -7.177, 20.429], [-5.161, -7.181, 21.611], [-9.478, -4.681, 21.528], [-5.354, -2.022, 21.662], [-5.387, -12.419, 21.478], [-9.721, -9.775, 21.494], [-4.004, -9.911, 22.884], [-8.048, -7.382, 22.807], [-3.752, -4.55, 22.77], [-8.291, -1.884, 22.944], [-8.291, -12.324, 22.89]]}}, {"contact_face": "(110)", "contact_strains_percent": [-0.2, -5.9], "area_angstrom2": 112.2, "formula": "La20Mg42Te55Zn48", "electron_barrier_eV": 0.41, "hole_barrier_eV": 1.55, "interface_energy_J_per_m2": -1.02, "rough_electron_barriers_at_the_semiconductors_upper_and_lower_faces_from_the_field_in_its_middle_eV": [0.32, 0.5], "k_mesh": [4, 2, 1], "largest_force_eV_per_angstrom": 0.055, "relaxation_settled": true, "thickest_mixed_layer_angstrom": 7.7, "contact_atoms": 62, "contact_atoms_over_3.6_angstrom_from_the_semiconductors": 23, "structure_from_the_learned_potential": {"lattice_angstrom": [[8.647, 0.0, 0.0], [0.0, 12.971, 0.0], [0.648, 1.944, 41.7]], "species": ["Mg", "Mg", "Mg", "Te", "Mg", "Mg", "Mg", "Mg", "Mg", "Mg", "La", "Mg", "Te", "Te", "La", "Te", "La", "La", "Te", "Te", "Te", "La", "La", "La", "Te", "Zn", "Zn", "Mg", "Zn", "Zn", "Zn", "Te", "Te", "Te", "Te", "Te", "Zn", "Mg", "Zn", "Zn", "Zn", "Zn", "Zn", "Zn", "Te", "Te", "Te", "Te", "Te", "Te", "Zn", "Zn", "Zn", "Zn", "Zn", "Zn", "Te", "Te", "Te", "Te", "Te", "Te", "Zn", "Zn", "Zn", "Zn", "Zn", "Zn", "Te", "Te", "Te", "Te", "Te", "Te", "Zn", "Zn", "Zn", "Zn", "Zn", "Zn", "Te", "Te", "Te", "Te", "Te", "Te", "Zn", "Zn", "Zn", "Zn", "Zn", "Zn", "Te", "Te", "Te", "Te", "Te", "Te", "Zn", "Zn", "Zn", "Zn", "Zn", "Zn", "Te", "Te", "Te", "Te", "Te", "Te", "Zn", "Zn", "Zn", "Zn", "La", "La", "La", "La", "Te", "Zn", "Te", "Te", "Te", "Te", "Mg", "La", "Mg", "La", "Te", "Mg", "La", "Mg", "Mg", "Mg", "Mg", "Mg", "Mg", "Mg", "Mg", "Mg", "Zn", "Mg", "Mg", "Mg", "La", "La", "La", "Mg", "Mg", "Mg", "Mg", "Mg", "Mg", "Mg", "Mg", "Mg", "La", "La", "La", "Mg", "Mg", "Mg", "Mg", "Mg", "Mg"], "cartesian_positions_angstrom": [[3.629, 12.623, -17.857], [1.346, 4.156, -17.956], [6.776, 8.103, -17.947], [0.869, 1.322, -17.57], [6.822, 0.204, -17.964], [0.061, 10.596, -17.855], [0.992, 7.448, -17.907], [3.26, 9.461, -17.674], [7.043, 4.901, -17.673], [4.648, 2.83, -18.106], [4.012, 6.144, -17.514], [5.993, 10.727, -16.588], [2.506, 11.294, -15.404], [6.338, 6.065, -15.035], [8.431, 0.115, -14.839], [2.048, 6.054, -14.754], [8.618, 8.612, -14.66], [4.143, 8.523, -14.27], [6.324, 10.839, -13.753], [2.11, 2.228, -13.664], [6.159, 2.16, -13.656], [4.255, 4.623, -12.812], [8.519, 4.484, -12.8], [3.797, 12.666, -12.624], [1.904, 9.723, -12.269], [6.572, 7.291, -12.244], [0.459, 0.636, -11.971], [8.049, 11.108, -11.459], [7.273, 2.132, -11.103], [0.168, 7.569, -11.213], [4.408, 7.674, -11.087], [2.154, 4.838, -10.124], [6.386, 4.622, -10.151], [6.229, -0.0, -9.978], [6.665, 9.085, -9.864], [2.172, 12.775, -9.786], [2.26, 8.153, -9.975], [1.055, 2.329, -9.909], [0.286, 8.505, -8.601], [4.206, 8.618, -8.588], [4.273, 4.417, -8.423], [8.418, 12.794, -8.349], [8.493, 4.572, -8.448], [4.293, 12.939, -8.18], [4.322, 2.242, -6.909], [4.347, 6.53, -6.882], [4.311, 10.707, -6.873], [0.004, 2.202, -7.045], [-0.014, 6.548, -6.83], [8.664, 10.68, -6.886], [6.486, 10.809, -5.35], [6.486, 2.162, -5.35], [6.486, 6.486, -5.35], [2.162, 10.809, -5.35], [2.162, 2.162, -5.35], [2.162, 6.486, -5.35], [6.486, 12.971, -3.822], [6.486, 4.324, -3.822], [6.486, 8.647, -3.822], [2.162, 12.971, -3.822], [2.162, 4.324, -3.822], [2.162, 8.647, -3.822], [0.0, 8.647, -2.293], [0.0, 0.0, -2.293], [0.0, 4.324, -2.293], [4.324, 8.647, -2.293], [4.324, 0.0, -2.293], [4.324, 4.324, -2.293], [0.0, 10.809, -0.764], [0.0, 2.162, -0.764], [0.0, 6.486, -0.764], [4.324, 10.809, -0.764], [4.324, 2.162, -0.764], [4.324, 6.486, -0.764], [2.162, 6.486, 0.764], [2.162, 10.809, 0.764], [2.162, 2.162, 0.764], [6.486, 6.486, 0.764], [6.486, 10.809, 0.764], [6.486, 2.162, 0.764], [2.162, 8.647, 2.293], [2.162, 12.971, 2.293], [2.162, 4.324, 2.293], [6.486, 8.647, 2.293], [6.486, 12.971, 2.293], [6.486, 4.324, 2.293], [4.324, 4.324, 3.822], [4.324, 8.647, 3.822], [4.324, 0.0, 3.822], [8.647, 4.324, 3.822], [8.647, 8.647, 3.822], [8.647, 0.0, 3.822], [4.324, 6.486, 5.35], [4.324, 10.809, 5.35], [4.324, 2.162, 5.35], [8.647, 6.486, 5.35], [8.647, 10.809, 5.35], [8.647, 2.162, 5.35], [6.486, 2.141, 6.862], [6.471, 6.502, 6.809], [6.506, 10.727, 6.819], [2.145, 2.238, 6.87], [2.176, 6.416, 6.872], [2.134, 10.849, 6.854], [6.648, 12.896, 8.341], [6.565, 4.41, 8.468], [2.178, 8.676, 8.409], [6.649, 8.56, 8.453], [2.393, 4.294, 8.555], [2.041, 0.041, 8.53], [0.237, 5.426, 9.596], [4.406, 12.11, 9.528], [4.487, 9.7, 9.456], [0.194, 7.941, 10.152], [6.361, 2.029, 10.571], [6.394, 6.391, 11.221], [2.048, 2.101, 11.06], [1.951, 10.732, 11.098], [4.252, 8.552, 11.953], [8.034, 8.948, 12.355], [8.373, 3.985, 12.265], [4.256, 4.111, 12.196], [8.46, 0.131, 12.364], [4.254, 0.028, 12.305], [5.903, 10.617, 13.307], [1.796, 6.437, 12.452], [4.55, 7.667, 14.741], [6.233, 2.201, 14.058], [1.563, 9.103, 14.169], [3.275, 4.228, 14.998], [8.64, 11.514, 15.192], [2.056, 6.802, 16.144], [0.207, 4.558, 15.364], [2.878, 0.863, 15.333], [6.169, 9.682, 16.215], [7.7, 7.454, 14.635], [5.97, 5.305, 16.051], [5.502, -0.235, 16.329], [3.314, 10.438, 16.153], [8.678, 1.641, 16.28], [4.792, 2.555, 16.655], [7.582, 10.171, 18.737], [1.69, 5.834, 18.989], [4.632, 1.41, 19.129], [4.633, 7.878, 18.384], [7.545, 3.71, 18.573], [1.883, 12.582, 18.37], [4.807, 11.191, 18.891], [7.849, 7.148, 17.845], [2.133, 2.965, 17.859], [1.651, 9.164, 18.384], [4.462, 4.633, 18.554], [7.346, 0.187, 18.608], [3.166, 10.017, 21.133], [6.106, 5.985, 20.836], [8.867, 1.452, 20.89], [8.943, 7.853, 21.207], [2.936, 3.635, 21.254], [6.109, 12.496, 21.76], [9.064, 11.193, 21.121], [3.409, 6.976, 21.289], [6.032, 2.826, 21.309], [5.98, 9.133, 21.202], [8.47, 4.589, 21.909], [2.924, 0.13, 21.497]]}, "structure_relaxed_in_r2scan": {"lattice_angstrom": [[8.647, 0.0, 0.0], [0.0, 12.971, 0.0], [0.645, 1.945, 41.778]], "species": ["Mg", "Mg", "Mg", "Te", "Mg", "Mg", "Mg", "Mg", "Mg", "Mg", "La", "Mg", "Te", "Te", "La", "Te", "La", "La", "Te", "Te", "Te", "La", "La", "La", "Te", "Zn", "Zn", "Mg", "Zn", "Zn", "Zn", "Te", "Te", "Te", "Te", "Te", "Zn", "Mg", "Zn", "Zn", "Zn", "Zn", "Zn", "Zn", "Te", "Te", "Te", "Te", "Te", "Te", "Zn", "Zn", "Zn", "Zn", "Zn", "Zn", "Te", "Te", "Te", "Te", "Te", "Te", "Zn", "Zn", "Zn", "Zn", "Zn", "Zn", "Te", "Te", "Te", "Te", "Te", "Te", "Zn", "Zn", "Zn", "Zn", "Zn", "Zn", "Te", "Te", "Te", "Te", "Te", "Te", "Zn", "Zn", "Zn", "Zn", "Zn", "Zn", "Te", "Te", "Te", "Te", "Te", "Te", "Zn", "Zn", "Zn", "Zn", "Zn", "Zn", "Te", "Te", "Te", "Te", "Te", "Te", "Zn", "Zn", "Zn", "Zn", "La", "La", "La", "La", "Te", "Zn", "Te", "Te", "Te", "Te", "Mg", "La", "Mg", "La", "Te", "Mg", "La", "Mg", "Mg", "Mg", "Mg", "Mg", "Mg", "Mg", "Mg", "Mg", "Zn", "Mg", "Mg", "Mg", "La", "La", "La", "Mg", "Mg", "Mg", "Mg", "Mg", "Mg", "Mg", "Mg", "Mg", "La", "La", "La", "Mg", "Mg", "Mg", "Mg", "Mg", "Mg"], "cartesian_positions_angstrom": [[3.695, 12.595, -17.862], [1.32, 4.126, -17.978], [6.796, 8.104, -18.019], [0.895, 1.216, -17.643], [6.802, 0.216, -17.953], [0.131, 10.655, -17.808], [1.034, 7.499, -17.977], [3.329, 9.456, -17.779], [7.045, 4.87, -17.653], [4.7, 2.79, -18.037], [4.028, 6.116, -17.609], [6.022, 10.73, -16.636], [2.436, 11.202, -15.474], [6.295, 6.043, -15.068], [8.386, 0.072, -14.882], [2.021, 6.036, -14.753], [8.592, 8.601, -14.717], [4.094, 8.486, -14.308], [6.289, 10.795, -13.762], [2.036, 2.22, -13.628], [6.145, 2.163, -13.6], [4.225, 4.622, -12.794], [8.453, 4.525, -12.848], [3.752, 12.622, -12.793], [1.844, 9.77, -12.279], [6.549, 7.36, -12.273], [0.406, 0.654, -12.008], [8.007, 11.152, -11.482], [7.238, 2.149, -11.078], [0.183, 7.472, -11.252], [4.32, 7.61, -11.15], [2.187, 4.759, -10.01], [6.438, 4.623, -10.097], [6.292, 0.005, -9.888], [6.641, 9.054, -9.939], [2.176, 12.716, -9.81], [2.215, 8.23, -10.025], [1.143, 2.275, -9.992], [0.265, 8.518, -8.627], [4.18, 8.64, -8.644], [4.319, 4.408, -8.39], [8.47, 12.805, -8.316], [8.561, 4.554, -8.416], [4.283, 12.937, -8.184], [4.324, 2.229, -6.876], [4.348, 6.554, -6.879], [4.313, 10.704, -6.853], [0.008, 2.2, -6.996], [-0.012, 6.563, -6.82], [8.657, 10.683, -6.849], [6.486, 10.809, -5.35], [6.486, 2.162, -5.35], [6.486, 6.486, -5.35], [2.162, 10.809, -5.35], [2.162, 2.162, -5.35], [2.162, 6.486, -5.35], [6.486, 12.971, -3.822], [6.486, 4.324, -3.822], [6.486, 8.647, -3.822], [2.162, 12.971, -3.822], [2.162, 4.324, -3.822], [2.162, 8.647, -3.822], [0.0, 8.647, -2.293], [0.0, 0.0, -2.293], [0.0, 4.324, -2.293], [4.324, 8.647, -2.293], [4.324, 0.0, -2.293], [4.324, 4.324, -2.293], [0.0, 10.809, -0.764], [0.0, 2.162, -0.764], [0.0, 6.486, -0.764], [4.324, 10.809, -0.764], [4.324, 2.162, -0.764], [4.324, 6.486, -0.764], [2.162, 6.486, 0.764], [2.162, 10.809, 0.764], [2.162, 2.162, 0.764], [6.486, 6.486, 0.764], [6.486, 10.809, 0.764], [6.486, 2.162, 0.764], [2.162, 8.647, 2.293], [2.162, 12.971, 2.293], [2.162, 4.324, 2.293], [6.486, 8.647, 2.293], [6.486, 12.971, 2.293], [6.486, 4.324, 2.293], [4.324, 4.324, 3.822], [4.324, 8.647, 3.822], [4.324, 0.0, 3.822], [8.647, 4.324, 3.822], [8.647, 8.647, 3.822], [8.647, 0.0, 3.822], [4.324, 6.486, 5.35], [4.324, 10.809, 5.35], [4.324, 2.162, 5.35], [8.647, 6.486, 5.35], [8.647, 10.809, 5.35], [8.647, 2.162, 5.35], [6.484, 2.142, 6.86], [6.466, 6.53, 6.839], [6.505, 10.712, 6.839], [2.143, 2.24, 6.905], [2.173, 6.418, 6.886], [2.133, 10.829, 6.868], [6.608, 12.901, 8.31], [6.548, 4.392, 8.431], [2.152, 8.667, 8.38], [6.644, 8.58, 8.469], [2.376, 4.315, 8.533], [2.04, 0.021, 8.486], [0.198, 5.406, 9.563], [4.387, 12.124, 9.555], [4.445, 9.703, 9.432], [0.206, 7.938, 10.179], [6.378, 2.004, 10.585], [6.378, 6.34, 11.297], [2.034, 1.989, 11.09], [1.872, 10.689, 11.185], [4.245, 8.54, 11.899], [8.004, 8.9, 12.39], [8.383, 3.955, 12.206], [4.238, 4.046, 12.152], [8.417, 0.076, 12.344], [4.288, -0.061, 12.242], [5.94, 10.6, 13.297], [1.805, 6.387, 12.446], [4.542, 7.677, 14.736], [6.209, 2.186, 14.114], [1.537, 9.064, 14.121], [3.285, 4.229, 15.044], [8.731, 11.527, 15.2], [2.065, 6.812, 16.198], [0.236, 4.558, 15.457], [2.916, 0.927, 15.464], [6.192, 9.685, 16.183], [7.706, 7.369, 14.638], [5.957, 5.283, 16.059], [5.515, -0.267, 16.325], [3.315, 10.363, 16.148], [8.729, 1.675, 16.306], [4.859, 2.577, 16.699], [7.603, 10.2, 18.759], [1.672, 5.829, 19.036], [4.616, 1.451, 19.15], [4.643, 7.886, 18.396], [7.536, 3.722, 18.664], [1.874, 12.517, 18.404], [4.82, 11.191, 18.84], [7.839, 7.113, 17.915], [2.099, 2.965, 17.96], [1.641, 9.094, 18.398], [4.434, 4.652, 18.533], [7.354, 0.238, 18.602], [3.138, 10.061, 21.105], [6.073, 5.973, 20.929], [8.912, 1.499, 20.95], [8.899, 7.878, 21.296], [3.024, 3.71, 21.354], [6.112, 12.514, 21.664], [9.08, 11.253, 21.241], [3.349, 7.03, 21.312], [6.074, 2.844, 21.412], [5.95, 9.175, 21.21], [8.516, 4.594, 21.981], [2.913, 0.156, 21.558]]}}], "notes_on_the_results": {"notes": ["in cells 1 and 2 the two interfaces together are rich in the semiconductor's anions, as the search could choose among a face's endings and add atoms; a real contact with fewer to draw on could have another barrier", "the chemical potentials given are in the middle of the range that the two crystals allow; the search could add or remove atoms at those, as if from a reservoir, and the interface energy includes what that gained; had the two crystals been their only source, with pure elements left over, the same cells would give about −0.6 J/m², or less if those elements reacted in turn", "in all of its cells the two crystals have mixed, so the interface isn't abrupt: the barrier there is that of the mixed layer found, and not of the contact's own crystal and face, and the interface energy includes the heat of that reaction, as far as this thin cell and short search let it go", "the calculated gap is 0.2 to 0.4 eV narrower than the measured one"]}, "run_times": ["structure search with the learned potential PET-MAD, 2 runs (165 to 169 atoms): 766 to 857 s each on 16 vCPUs (AMD EPYC).", "r²SCAN relaxation in our DFT code (169 atoms): 452 s on 60 vCPUs (AMD EPYC).", "r²SCAN single point in our DFT code (169 atoms): 511 s on 60 vCPUs (AMD EPYC).", "r²SCAN relaxation in our DFT code (165 atoms): 353 s on 16 vCPUs (AMD EPYC).", "r²SCAN single point in our DFT code (165 atoms): 102 s on 60 vCPUs (AMD EPYC)."]}